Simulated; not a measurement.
{"formula": "Ag3RuBr6Cl2", "space_group": "C2/m", "property": "orbital make-up of the electronic states", "method": {"name": "r²SCAN+rVV10, with Löwdin's projections of the states", "program": "our DFT code", "known_error": "In our tests on 61 crystals, our DFT code and VASP agreed within 0.05 eV on a centre and 1 point on a share nine times in ten, but another choice of orbitals often changes a share by 10 to 60% of itself, and typically moves a centre by 0.1 eV, or by 0.3 for an early metal's d and 0.7 for a metal's p."}, "notes": ["Our DFT code projects the states on free atoms' orbitals, made orthogonal by Löwdin's method, and our own script averages over energy, so counts and shares are approximate.", "A shell's centre is the mean energy of the middle 80% of its filled states, over all its element's atoms, and its marks are the means around their 10% and 90% points. Its count includes its share of the bonds, so a formally empty shell has one too.", "Energies are from the Fermi level, and states are counted down to −12 eV, or −17 for Br 4p and Cl 3p. A shell may have gaps between its marks, so its centre is a mean and needn't be a level. Weight in a distant band can pull a mark far out, and the centre too.", "Densities of states are of both spins, and are converged to about 5%, except beside narrow peaks and in dips. Those at the Fermi level are averaged over about 0.1 eV, so beside a steep edge they take in its tail.", "The rest of the states lies in shells that aren't named, such as most elements' outer s, or in no orbital, as between the atoms. Most metals' empty p shells aren't projected on, so their neighbours' counts and shares take in part of that weight.", "These states are calculated without spin–orbit coupling, which would split Br 4p.", "The remaining notes are on the crystal's structure and ground state.", "Without a U, r²SCAN+rVV10 can turn an insulating oxide or halide with moments into a metal.", "r²SCAN+rVV10 can give a metal moments that are too large, or that the real one lacks, and can choose the wrong order."], "caution": "The crystal's structure or ground state is in some doubt; see the notes after the results.", "structure": {"cell": {"a": 14.06, "b": 7.364, "c": 6.093, "beta": 101.11}, "sites": [["Ag", "2a", 0, 0, 0], ["Ag", "4f", 0.25, 0.25, 0.5], ["Ru", "2d", 0, 0.5, 0.5], ["Br", "4i", 0.3774, 0, 0.7431], ["Br", "8j", 0.091, 0.2594, 0.739], ["Cl", "4i", 0.167, 0, 0.249]], "relaxed_in": "r²SCAN+rVV10", "starting_structure": "a calculated one from the Alexandria database"}, "values": {"filled_shells": {"Ag 4d": {"electrons_per_atom": 9.8, "centre_eV": -2.85, "lower_mark_eV": -4.4, "upper_mark_eV": -1.2}, "Ru 4d": {"electrons_per_atom": 6.6, "centre_eV": -3.11, "lower_mark_eV": -4.8, "upper_mark_eV": -0.7}, "Br 4p": {"electrons_per_atom": 5.3, "centre_eV": -2.74, "lower_mark_eV": -4.8, "upper_mark_eV": -0.7}, "Cl 3p": {"electrons_per_atom": 5.5, "centre_eV": -3.1, "lower_mark_eV": -5.1, "upper_mark_eV": -0.9}}, "states_at_the_fermi_level_per_eV_per_atom": 0.39, "mean_states_per_eV_per_atom_in_ranges_from_the_fermi_level": {"−1.5 to 0 eV": 0.91, "−0.3 to 0 eV": 0.65, "0 to 0.3 eV": 0.48, "0 to 1.5 eV": 0.17}, "shares_at_the_fermi_level_percent": {"Br 4p": 33, "Ag 4d": 27, "Cl 3p": 20, "Ru 4d": 18, "the rest": 2}, "states_at_the_fermi_level_per_eV_per_atom_of_its_element": {"Ag 4d": 0.42, "Ru 4d": 0.84, "Br 4p": 0.26, "Cl 3p": 0.47}}, "ground_state": {"method": "r²SCAN+rVV10", "program": "our DFT code", "energy_above_hull_meV_per_atom": 32, "magnetic_order": "antiferromagnetic"}, "notes_on_the_results": {"notes": ["Within 1.5 eV of the Fermi level the density of states, per eV and atom and averaged over about 0.1 eV, is highest (1.17) at −0.95 eV. Unaveraged, it is under 0.002, as in a gap or a very light band, from about +0.57 to +1.52 eV.", "The remaining notes are on the crystal's structure and ground state.", "The ground state leaves out spin–orbit coupling, which is strong on Ru, and can change or remove the moments, and with them the order and any gap."]}, "run_times": {"this_property": ["Our DFT code, r²SCAN+rVV10 single point with density of states (24 atoms, 90 k-points, 495-point k-mesh for the density of states, spin-polarised): 5.3 min on 16 vCPUs (Intel Xeon)."]}}